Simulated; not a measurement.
{"formula": "Y3PdO6", "space_group": "R-3", "property": "altermagnetism and spin splitting", "method": {"name": "r²SCAN", "program": "dft", "known_error": "Its classing of a given order agreed with a second analysis for all 137 antiferromagnets in our tests, so it is as sure as the calculated order and structure."}, "notes": ["These values belong to the calculated collinear order, which may well not be the real one, and another order would have others.", "The remaining notes are on the crystal's structure and ground state.", "r²SCAN can choose the wrong magnetic order, or give one to a crystal that really has none."], "caution": "The crystal's structure or ground state is in some doubt; see the notes after the results.", "values": {"is_altermagnet": false, "largest_spin_moment_within_a_sphere_μB": 1.3}, "structure": {"cell": {"a": 9.504, "c": 10.855}, "sites": [["Y", "18f", 0.044, 0.268, 0.2044], ["Pd", "3a", 0, 0, 0], ["Pd", "3b", 0, 0, 0.5], ["O", "18f", 0.0286, 0.2272, 0.4039], ["O", "18f", 0.0291, 0.1804, 0.8845]], "relaxed_in": "r²SCAN", "starting_structure": "a calculated one from the Alexandria database"}, "ground_state": {"method": "r²SCAN", "program": "dft", "energy_above_hull_meV_per_atom": 87, "magnetic_order": "antiferromagnetic", "kind_of_order_is_decided_in_this_method": false}, "notes_on_the_results": {"notes": ["In the calculated order, spins are opposed in all of the Pd2–Pd2 pairs at 6.57 Å and in none at 9.08 Å. An element's sites are numbered as they come in the structure. The real crystal's pattern can be another.", "It isn't an altermagnet, since a translation takes one spin's atoms to the other's, which makes the two spins' bands the same at every k-point. None of the orders that were searched is one.", "The remaining notes are on the crystal's structure and ground state.", "The magnetic order is undecided, since the lowest states are too close to rank with confidence.", "The gap depends on the order: in r²SCAN and on the same k-points, another state, with a net moment of 1.0 μB per formula unit, has a gap that is 0.08 eV narrower.", "Without a U, the gap in r²SCAN of a compound with moments on an open d shell can be several times too narrow."]}}